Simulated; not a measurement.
{"formula": "LaPt2GaAl", "space_group": "P4/nmm", "property": "relaxed structure and formation energy", "method": {"name": "r²SCAN", "program": "our DFT code", "known_error": "On alloys and other crystals with few anions or none in our tests, it missed measured formation enthalpies by 0.05 eV per atom and volumes by 1.5% on average. Its competing phases and elements may have used any of our builds. Put on one zero, their energies agreed within 0.13 meV per atom in nine of ten, but about one magnetic run in fifty ended in another state."}, "notes": ["A learned potential took the relaxation's first steps, and DFT finished it. No distortion of lower symmetry was looked for, except any that an order of spins or orbitals brings, so the crystal may be unstable against one.", "The values with spin–orbit coupling rest on a further run, with no atom moved. All the others leave it out. In our tests on six compounds, our DFT code and VASP differed by 0.01 eV per atom on average in the coupling's effect on the formation energy.", "The hull is built from a list of measured and predicted phases of these elements, in the same method. Most of those were relaxed by a learned potential and then loosely by DFT, which in a few left the potential's cell as it was.", "In our tests the cohesive energies of 22 transition metals missed by 0.4 eV per atom on average, and a compound carries its elements' errors in proportion.", "The states at the Fermi level are averaged over about 0.1 eV.", "A label such as Pt1 counts that element's sites, in the structure's order.", "The formation energy is relative to double hcp La, fcc Pt, α-Ga and fcc Al.", "Our list of phases has no other structure of this formula, so none was compared."], "caution": "Some of these results are doubtful; see the notes after them.", "structure": {"origin_choice": 2, "cell": {"a": 4.288, "c": 10.583}, "sites": [["La", "2c", 0.25, 0.25, 0.2492], ["Pt", "2a", 0.75, 0.25, 0], ["Pt", "2c", 0.25, 0.25, 0.6302], ["Ga", "2c", 0.25, 0.25, 0.8706], ["Al", "2b", 0.75, 0.25, 0.5]], "relaxed_in": "r²SCAN", "before_relaxation": {"source": "a guess, made by putting other elements into another crystal's structure, and relaxing or resizing it with learned potentials", "space_group": "P4/nmm", "origin_choice": 2, "cell": {"a": 4.331, "c": 10.413}, "sites": [["La", "2c", 0.25, 0.25, 0.2413], ["Pt", "2a", 0.75, 0.25, 0], ["Pt", "2c", 0.25, 0.25, 0.6244], ["Ga", "2c", 0.25, 0.25, 0.8709], ["Al", "2b", 0.75, 0.25, 0.5]]}}, "values": {"formation_energy_eV_per_atom": -1.134, "energy_above_hull_meV_per_atom": 6, "cohesive_energy_eV_per_atom": 5.48, "band_gap_eV": 0.0, "states_at_fermi_level_per_eV_per_atom": 0.85, "unenhanced_sommerfeld_coefficient_mJ_per_K2_per_mol_of_atoms": 1.99, "density_g_per_cm3": 10.68, "volume_Å3_per_atom": 19.46, "magnetic_order": "none", "formation_energy_with_spin_orbit_eV_per_atom": -1.124, "band_gap_with_spin_orbit_eV": 0.0, "states_at_fermi_level_with_spin_orbit_per_eV_per_atom": 0.75, "dimensions_of_bonding": 3, "is_polar": false, "nearest_neighbours_Å": {"Pt–Ga": 2.54, "Pt–Al": 2.55, "La–Ga": 3.29}, "neighbours": {"La": "4 Ga at 3.29 Å, 8 Pt (4 at 3.29 and 4 at 3.40 Å) and 4 Al at 3.41 Å", "Pt1": "4 Ga at 2.54 Å, 4 Pt at 3.03 Å and 4 La at 3.40 Å [distorted cuboctahedron]", "Pt2": "1 Ga at 2.54 Å, 4 Al at 2.55 Å and 4 La at 3.29 Å", "Ga": "5 Pt at 2.54 Å and 4 La at 3.29 Å", "Al": "4 Pt at 2.55 Å, 4 Al at 3.03 Å and 4 La at 3.41 Å [distorted cuboctahedron]"}, "lowest_mixture_of_other_formulas": [{"formula": "LaPt2Al2", "space_group": "I4/mmm", "share_of_atoms": 0.5, "formation_energy_eV_per_atom": -1.206, "structure_is_from": "Alexandria"}, {"formula": "LaPt2Ga2", "space_group": "P4/nmm", "share_of_atoms": 0.5, "formation_energy_eV_per_atom": -1.074, "structure_is_by_analogy": true}], "energy_above_that_mixture_meV_per_atom": 6}, "notes_on_the_results": {"notes": ["In a separate calculation of its elastic constants at 0 K, a strain lowered the structure's energy, so it came out mechanically unstable. These values are for it undistorted.", "The relaxed crystal is itself among the listed phases, one built by analogy with a form of LaPt₂AlSi.", "No lower state came from starting with parallel or opposed spins."]}, "run_times": {"relaxation_and_ground_state": ["The learned potential PET-MAD, first guess at the structure, which DFT may not use (10 atoms): 9 s on 4 vCPUs (Intel Xeon).", "Our DFT code, r²SCAN single point, 13 runs (10 atoms): from 10 s (196 k-points, light settings) to 37 s (192 k-points, spin-polarised, light settings) on 4 vCPUs, summing to 4.8 min.", "Our DFT code, r²SCAN single point, 4 runs (20 atoms, spin-polarised, light settings): from 12 s (98 k-points) to 20 s (96 k-points) on 16 vCPUs (AMD EPYC), summing to 60 s.", "Our DFT code, r²SCAN relaxation (10 atoms, 196 k-points, 6 steps): 28 s on 4 vCPUs (AMD EPYC).", "Our DFT code, r²SCAN relaxation (10 atoms, 432 k-points, 6 steps): 15 s on 16 vCPUs (AMD EPYC).", "Our DFT code, r²SCAN single point with band energies (10 atoms, 256 k-points, bands at 115 k-points): 9 s on 16 vCPUs (AMD EPYC).", "Our DFT code, r²SCAN single point with density of states (10 atoms, 147 k-points, 1,176-point k-mesh for the density of states): 10 s on 16 vCPUs (AMD EPYC).", "Our DFT code, r²SCAN+SOC single point with density of states (10 atoms, 147 k-points, 1,176-point k-mesh for the density of states): 27 s on 16 vCPUs (AMD EPYC).", "Together these used 54 vCPU-minutes."]}}